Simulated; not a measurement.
{"formula": "Mg3Ni4In2", "space_group": "P-3m1", "property": "electric field gradients and quadrupole couplings", "method": {"name": "r²SCAN", "program": "our DFT code", "known_error": "In our tests on 74 crystals, 83 quadrupole couplings of various elements lay typically 10% from the measured ones, and within 25% four times in five, though small ones can be far off."}, "notes": ["The gradients are for atoms at rest. Vzz is the tensor's principal value of largest size. A coupling is the size of eQVzz/h, for the isotope's tabulated quadrupole moment Q (Stone, IAEA, INDC(NDS)-0833, 2021). A site's number counts its element's sites in the structure's order.", "Spin–orbit coupling is left out, which can move the gradients at and beside In. In our tests it moved some heavy elements' by next to nothing, and Bi's in Bi₂Se₃ by over half."], "caution": "Some of these results are doubtful; see the notes after them.", "structure": {"cell": {"a": 4.349, "c": 8.178}, "sites": [["Mg", "1a", 0, 0, 0], ["Mg", "2d", "1/3", "2/3", 0.4222], ["Ni", "2c", 0, 0, 0.3394], ["Ni", "2d", "1/3", "2/3", 0.1055], ["In", "2d", "1/3", "2/3", 0.7868]], "relaxed_in": "r²SCAN", "starting_structure": "a calculated one from the Alexandria database"}, "values": {"sites": {"Mg1": {"Vzz_1e21_V_per_m2": 0.47, "asymmetry": 0.0, "isotope": "25Mg", "quadrupole_coupling_size_MHz": 2.25, "highest_NQR_line_MHz": 0.676}, "Mg2": {"Vzz_1e21_V_per_m2": 0.19, "asymmetry": 0.0, "isotope": "25Mg", "quadrupole_coupling_size_MHz": 0.935, "highest_NQR_line_MHz": 0.28}, "Ni1": {"Vzz_1e21_V_per_m2": -3.14, "asymmetry": 0.0, "isotope": "61Ni", "quadrupole_coupling_size_MHz": 12.3, "highest_NQR_line_MHz": 6.14}, "Ni2": {"Vzz_1e21_V_per_m2": 0.57, "asymmetry": 0.0, "isotope": "61Ni", "quadrupole_coupling_size_MHz": 2.22, "highest_NQR_line_MHz": 1.11}, "In": {"Vzz_1e21_V_per_m2": 2.48, "asymmetry": 0.0, "Vzz_axis": "along c (towards a neighbouring Ni)", "isotope": "115In", "quadrupole_coupling_size_MHz": 46.3, "highest_NQR_line_MHz": 7.72}}}, "ground_state": {"method": "r²SCAN", "program": "our DFT code", "energy_above_hull_meV_per_atom": 52, "magnetic_order": "none"}, "notes_on_the_results": {"notes": ["By Löwdin's projections, In's p orbital along the axis of Vzz holds 1.06 electrons, and the two across it 1.05 each on average. These counts move charge from anions to cations, so they compare only between sites with like neighbours, and to about 0.03 electron. In our tests an imbalance of under 0.2 electron followed the gradient poorly.", "The gradient at Ni1 and Ni2 is less sure than the known error says. In our repeats of gradients over 0.3 × 10²¹ V/m² that passed our other checks, our DFT code's and VASP's sizes differed by over a quarter at 17 of 48 sites of Ni and 12 of 44 of Ir, against 4% of all others.", "At Mg1, Mg2, Ni1 and Ni2, a coarser mesh of k-points may change the gradient by up to a quarter, or by 0.04 × 10²¹ V/m² where it is small."]}, "run_times": {"this_property": ["Our DFT code, r²SCAN single point with electric field gradients, 2 runs (9 atoms): 13 s (1,800 k-points) and 22 s (3,630 k-points) on 16 vCPUs (AMD EPYC).", "Our DFT code, r²SCAN single point (9 atoms, 882 k-points): 34 s on 4 vCPUs (AMD EPYC).", "Together these used 12 vCPU-minutes."]}}